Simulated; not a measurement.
{"property": "how strain changes a point defect's energies", "host": "orthorhombic NiSi", "formula": "NiSi", "defect": "a vacancy of Si", "symbol": "v_Si", "method": "Plane-wave PAW DFT, in a supercell of 96 sites with 4×4×4 k-points, Methfessel–Paxton smearing of 0.2 eV and the defect's own symmetry, at 0 K and without vibrations, dispersion or spin–orbit coupling. It started on that site and was rattled and relaxed, and no other site was searched. PBEsol relaxed the atoms to 0.005 eV/Å without strain, and to 0.01 at each strain of the series. r²SCAN and RPBE each moved the atoms again, without strain. Each method has its own lattice and elastic constants, and its cutoff's middle is 390 eV in PBEsol, 570 eV in r²SCAN and 390 eV in RPBE. Each relaxed cell was searched for lower electronic states of that symmetry. A strained one starts from the unstrained structure and magnetic order, so another form may come lower under strain. Dipoles come from the stress less the perfect supercell's, averaged over the defect's own symmetry.", "known_error": "On about 4×4×4 k-points the main method (PBEsol, or RPBE in Fe, Co and Ni) missed 63 measured volumes of solutes and vacancies in elemental metals by just over 25% of their mean size on average, with every clear sign right, which narrowly fails a mark that was set beforehand. It was worst in iron and for both vacancies that were checked, whose contractions came out about twice the measured ones. No compound was checked. The series' departures from straight lines depend on the k-mesh, and are unsure.", "definitions": "Strain and stress are positive in tension. The conventional cell's a lies along x and its b in the plane of x and y, and tensors are listed as xx, yy, zz, yz, xz and xy. The elastic dipole is minus the formation energy's slope in the strain, with the atoms' chemical potentials fixed. The relaxation volume is that energy's slope in the pressure, where 1 Å³ is 6.24 meV/GPa. It's the crystal's change of volume at a fixed number of sites. An atom's listed neighbours are only its nearest, and may leave out bonds that are over about a tenth longer. So these volumes and the series leave out the new site that a vacancy's atom may take elsewhere, which its formation volume and enthalpy would include. Under biaxial strain the crystal is a film on the named plane with a free face, and under uniaxial stress a bar along the named direction with free sides, both by linear elasticity.", "notes": ["In this host the slopes under biaxial strain or uniaxial stress depend on the k-mesh, and are rough. In four repeats on a finer k-mesh in this host, a slope under biaxial strain or uniaxial stress moved by 12 to 43% of its record's largest."], "host_crystal": {"space_group": "Pnma", "a_b_c_Å": {"PBEsol": [5.099, 3.359, 5.511], "r²SCAN": [5.111, 3.345, 5.568], "RPBE": [5.213, 3.378, 5.667]}, "volume_per_atom_Å3": {"PBEsol": 11.8, "r²SCAN": 11.9, "RPBE": 12.48}, "bulk_modulus_GPa": {"PBEsol": 182, "r²SCAN": 179, "RPBE": 156}, "elastic_constants_in_PBEsol_GPa": {"C11": 294, "C12": 178, "C13": 100, "C22": 244, "C23": 165, "C33": 246, "C44": 119, "C55": 142, "C66": 141}}, "structure_in_PBEsol": {"point_group_within_0.04_Å": "m", "in_words": "A site of Si, which in the perfect crystal has 6 neighbours at a mean 2.33 Å, is empty, with 6 Ni at 2.24 to 2.42 Å from its middle.", "nearest_atoms_Å": ["Ni 1.65 0.00 -1.50", "Ni -1.01 1.69 1.27", "Ni -1.01 -1.69 1.27", "Ni -0.90 0.00 -2.25", "Ni 1.58 1.72 0.56", "Ni 1.58 -1.72 0.56"]}, "elastic_dipole_eV": {"PBEsol": [-7.2, -8.8, -2.2, 0.0, 0.3, 0.0], "r²SCAN": [-6.9, -9.1, -0.9, 0.0, 0.3, 0.0], "RPBE": [-5.7, -8.6, -0.5, 0.0, 0.4, 0.0]}, "relaxation_volume_Å3": {"PBEsol": -4.4, "r²SCAN": -4.2, "RPBE": -4.2}, "slopes_of_the_formation_energy": {"meV_per_%_of_biaxial_strain": {"(0 0 1)": {"PBEsol": 136, "r²SCAN": 151, "RPBE": 138}}, "meV_per_%_of_strain_under_uniaxial_stress": {"[1 0 0]": {"PBEsol": 2, "r²SCAN": -1, "RPBE": -16}}}, "agreement_of_the_methods": "Each of the defect's volumes and slopes has 3 methods. Of the 3 that aren't close to zero, they differ on the sign of 1 (the uniaxial slope for the defect on [1 0 0]), and their range is a median 10% of the largest size.", "series_in_PBEsol": {"hydrostatic_pressure": {"volume_change_%": [-1.5, 0.0, 1.5], "pressure_GPa": [2.82, 0.0, -2.63], "defect": {"change_in_formation_energy_meV": [-81, 0, 69], "mean_distance_from_an_empty_site_of_Si_to_its_neighbours_Å": [2.336, 2.356, 2.377]}}, "biaxial_strain_on_(0 0 1)": {"strain_%": [-2.0, -1.0, 0.0, 1.0, 2.0], "stress_GPa": [-6.68, -3.2, 0.0, 2.91, 5.59], "volume_change_per_unit_strain": 0.92, "defect": {"change_in_formation_energy_meV": [-374, -165, 0, 106, 173], "mean_distance_from_an_empty_site_of_Si_to_its_neighbours_Å": [2.326, 2.341, 2.356, 2.37, 2.385]}}, "uniaxial_stress_along_[1 0 0]": {"strain_%": [-1.0, 0.0, 1.0], "stress_GPa": [-1.74, 0.0, 1.46], "volume_change_per_unit_strain": 0.32, "defect": {"change_in_formation_energy_meV": [-5, 0, -6], "mean_distance_from_an_empty_site_of_Si_to_its_neighbours_Å": [2.353, 2.356, 2.36]}}}, "run_times": ["PBEsol relaxation, in the DFT code (95 atoms): 17 s on 32 vCPUs (AMD EPYC).", "PBEsol relaxation and search for lower states of the perfect supercell, in the DFT code (96 atoms): 40 s on 32 vCPUs (AMD EPYC).", "PBEsol relaxation and search for lower states, in the DFT code (95 atoms): 132 s on 32 vCPUs (AMD EPYC).", "PBEsol relaxations and searches for lower states under strain of the perfect supercell, in the DFT code, 3 runs (96 atoms): 86 to 167 s each on 32 vCPUs (AMD EPYC).", "PBEsol relaxations and searches for lower states under strain, in the DFT code, 3 runs (95 atoms): 269 to 478 s each on 32 vCPUs (AMD EPYC).", "r²SCAN relaxation and search for lower states of the perfect supercell, in the DFT code (96 atoms): 93 s on 32 vCPUs (AMD EPYC).", "r²SCAN relaxation and search for lower states, in the DFT code (95 atoms): 414 s on 32 vCPUs (AMD EPYC).", "RPBE relaxation and search for lower states of the perfect supercell, in the DFT code (96 atoms): 44 s on 32 vCPUs (AMD EPYC).", "RPBE relaxation and search for lower states, in the DFT code (95 atoms): 119 s on 32 vCPUs (AMD EPYC)."]}